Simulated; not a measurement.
{"formula": "MgScGaO4", "space_group": "Imma", "property": "point defect", "of": {"defect": "interstitial H"}, "method": {"name": "r²SCAN supercell at one k-point, searched from several starting structures in PBEsol, corrected for its size, and set against HSE06's band edges", "program": "VASP 6.6.1, with our DFT code for the band edges and the permittivity, and pydefect 0.10.1 for the correction", "known_error": "Hydrogen's levels were 0.07 eV from measured ones on average in eight semiconductors, though in wide gaps it came out deep where a shallow state is also seen; formation energies were 0.5 eV off for Schottky and Frenkel pairs, nearly all in halides, and a like calculation of neutral oxygen vacancies was 0.8 eV off."}, "notes": ["Charges from +1 to −1 were calculated, in a supercell of 84 atoms whose images lie 10.3 Å apart. There, at one mean-value k-point, away from Γ, VASP relaxed twelve defect structures with PBEsol, and then, with r²SCAN, the best at each charge that the defect held. A relaxation stops, often at its first step in the second functional, once it is predicted to gain under 4 meV more in the first or 8 meV in the second, and that gain is counted. One that runs out of steps may have up to 50 meV left. The size correction (after Kumagai and Oba) uses a static permittivity of 11.2 to 12.2 by axis.", "Only its likeliest places were calculated, so a lower one may have been missed. Only the nearest neighbours are listed, so longer bonds may be left out. HSE06 often makes so wide a gap too narrow, by a few tenths of an eV or, in the widest, by over 2 eV, so levels may lie further from one edge or both than is given, and one just inside the true gap may be missed. The edges' error also passes into the formation energies of charged states, and of those with a shallow or localised carrier.", "The remaining notes are on the crystal's structure and ground state.", "The gap in r²SCAN is typically 20 to 30% too narrow, by our tests."], "values": {"host_band_gap_eV": 4.78, "stable_charges": [1, -1], "transition_levels": [{"charges": "+1/-1", "above_valence_band_eV": 4.17, "below_conduction_band_eV": 0.61}], "formation_energy_with_fermi_level_at_valence_band_top_eV": {"+1": -1.8, "-1": 6.54}, "formation_energy_with_fermi_level_in_mid_gap_eV": 0.59, "growth_for_these_energies": {"favours_the_defect": "most", "chemical_potentials_from_elements_at_0_K_eV": {"H": -0.71}, "in_equilibrium_with": ["H₂ gas at 1000 K and 1 bar"]}}, "structure": {"cell": {"a": 5.943, "b": 6.068, "c": 8.454}, "sites": [["Mg", "4c", 0.25, 0.25, 0.25], ["Sc", "4a", 0, 0, 0], ["Ga", "4e", 0, 0.25, 0.6293], ["O", "8h", 0, 0.007, 0.2468], ["O", "8i", 0.2435, 0.25, 0.0031]], "relaxed_in": "r²SCAN", "starting_structure": "a calculated one from the Alexandria database"}, "ground_state": {"method": "r²SCAN", "program": "our DFT code", "energy_above_hull_meV_per_atom": 36, "magnetic_order": "none"}, "notes_on_the_results": {"notes": ["Aligned by the mean electrostatic potential, HSE06's valence-band top lies 0.77 eV below r²SCAN's, and its conduction-band bottom 0.38 eV above r²SCAN's, whose gap is 3.63 eV with the supercell's settings. Unless it is said below, a deep level stays put while those edges move, so its depth changes by that edge's shift.", "The level (+1/−1) takes more than one electron at once (negative U), and there the charge 0 lies 0.23 eV higher with its electron self-trapped (and its self-interaction taken out).", "At a charge of +1, it has 1 O at 1.04 Å. At a charge of −1, it has 2 Ga at 1.62 Å.", "The following capture's numbers are only for information, and aren't settled, since one of its two states is never stable. At a charge of 0 the defect can capture a hole from the valence-band top, which frees 4.40 eV. The atoms then move, by 4.0 amu^½ Å in mass-weighted distance, and give 2.29 eV to phonons, so the emission peaks at 2.11 eV. Of that relaxation, 0.35 eV is the correction for the cell's size, mostly for the ions' polarisation beyond it. The motion and its forces are only those within the cell. By the forces that set off that motion, the phonons' mean energy is 114 meV, and so the Huang–Rhys factor is 20. That makes the band 1.20 eV wide at half its height in the cold, and 1.22 eV at 300 K. The two states' parabolas cross 0.48 eV up, which is the classical barrier to capture without light. Any error in HSE06's gap passes into these energies. This capture is at the level (+1/0), 4.40 eV above the valence-band top and 0.38 eV below the conduction-band bottom. That isn't among the levels above, since the state at a charge of 0 misses being stable by 0.23 eV where it comes nearest. In that state the electron traps itself. 37% of its orbital is on one Ga, with 43% in all on four O nearby. The Ga's 4 bonds to O, of 1.84 to 1.97 Å, lengthen by between 0.02 and 0.84 Å. The Ga moves 0.32 Å relative to those neighbours. Farther out, one H at 2.25 Å moves most, by 1.18 Å.", "With the Fermi level at the valence-band top, the formation energy is 2.60 eV at a charge of 0. By these runs that charge is never stable.", "H₂ is taken as no richer than at 1000 K and 1 bar, and all else is at 0 K. Steam and hydrogen's other gaseous compounds are counted only as solids at 0 K, so in a crystal that hydrogen reduces easily the true formation energy is higher. With the Fermi level less than 1.80 eV above the valence-band top its energy is below zero, so it would form until it had pushed the Fermi level back."]}, "run_times": {"this_property": ["Our DFT code, r²SCAN single point (14 atoms, 4×4×4 k-mesh): 8 s on 4 vCPUs (Intel Xeon).", "Our DFT code, HSE06 single point with band energies (14 atoms, 45 k-points, bands at 2 k-points): 18 s on 16 vCPUs (AMD EPYC).", "Our DFT code, r²SCAN single point with band energies (14 atoms, 5×5×5 k-mesh, bands at 4 k-points): 10 s on 4 vCPUs (Intel Xeon).", "Our DFT code, r²SCAN DFPT Γ-point phonons, permittivity and Born charges with their ground state (14 atoms, 4×4×4 k-mesh, further k-points of its own for the field's response): 21 s on 16 vCPUs (AMD EPYC).", "pydefect, finite-size charge corrections, 17 runs: 1 to 3 s each on 4 vCPUs (AMD EPYC), summing to 28 s.", "Its runs, timed or not, include those on the perfect crystal, and any on an element, but not those behind its hull of competing phases."]}}